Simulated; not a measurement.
{"formula": "KNaSO4", "space_group": "P3m1", "property": "Seebeck coefficient against doping and temperature", "of": {"carriers": "electrons"}, "method": {"name": "Boltzmann equation at a constant relaxation time, on r²SCAN's bands with spin–orbit coupling", "program": "The DFT code and BoltzTraP2 26.3.1", "known_error": "In our only tests with gaps over 1 eV in r²SCAN, on three oxides and TiCoSb, whose gaps reach 2.2 eV, it fell short of all 14 measured coefficients, typically by a third."}, "notes": ["BoltzTraP2 interpolated the bands from 46 k-points that symmetry leaves distinct, and misses further points near the edges by about 2 meV.", "Each mass is that of one parabolic band with as many electrons and the same conductivity or Seebeck coefficient.", "The values without an axis are for grains of all orientations side by side.", "While one sign of carrier conducts, the coefficient depends on how the relaxation time changes with energy, and not on its length. The second set of values has scattering in proportion to the density of states, which in doped crystals missed measurements by more, nearly always falling short, and sometimes had the wrong sign.", "The highest power factor is sought among the dopings of 10¹⁷ to 10²¹ per cm³ that give the coefficient the carriers' own sign, and leave the Fermi level within 0.5 eV of the gap.", "Doping only moves the Fermi level in the static crystal's bands, which is crude at 10²¹ per cm³. Phonon drag and polarons are left out, and whether the crystal can be so doped or so heated isn't calculated.", "The remaining notes are on the crystal's structure and ground state.", "The gap in r²SCAN is typically 20 to 30% too narrow, by our tests."], "caution": "Some of these results are doubtful; see the notes after them.", "structure": {"cell": {"a": 5.581, "c": 7.16}, "sites": [["K", "1a", 0, 0, 0], ["K", "1b", "1/3", "2/3", 0.3328], ["Na", "1a", 0, 0, 0.4988], ["Na", "1c", "2/3", "1/3", 0.7011], ["S", "1b", "1/3", "2/3", 0.7718], ["S", "1c", "2/3", "1/3", 0.2258], ["O", "1b", "1/3", "2/3", 0.9756], ["O", "1c", "2/3", "1/3", 0.0205], ["O", "3d", 0.1891, 0.8109, 0.6981], ["O", "3d", 0.8107, 0.1893, 0.2984]], "relaxed_in": "r²SCAN", "starting_structure": "a calculated one from the Materials Project"}, "values": {"net_doping_per_cm3": [1e+18, 1e+19, 1e+20, 1e+21], "seebeck_coefficient_microvolt_per_K": {"300 K": [-417, -226, -75, null], "600 K": [-507, -311, -134, null], "900 K": [-560, -364, -177, null]}, "seebeck_coefficient_with_scattering_by_density_of_states_microvolt_per_K": {"300 K": [-368, -182, -50, null], "600 K": [-459, -265, -97, null], "900 K": [-512, -315, -134, null]}, "seebeck_coefficient_by_axis_microvolt_per_K": {"a": {"300 K": [-417, -226, -75, null], "600 K": [-508, -312, -134, null], "900 K": [-561, -364, -178, null]}, "c": {"300 K": [-418, -226, -75, null], "600 K": [-507, -311, -134, null], "900 K": [-560, -363, -177, null]}}, "conductivity_over_relaxation_time_1e18_per_ohm_m_s": {"300 K": [0.05, 0.5, 4.9, null], "600 K": [0.049, 0.49, 4.8, null], "900 K": [0.048, 0.48, 4.7, null]}, "conductivity_over_relaxation_time_by_axis_1e18_per_ohm_m_s": {"a": {"300 K": [0.049, 0.49, 4.7, null], "600 K": [0.048, 0.48, 4.7, null], "900 K": [0.047, 0.47, 4.6, null]}, "c": {"300 K": [0.053, 0.53, 5.1, null], "600 K": [0.052, 0.52, 5.0, null], "900 K": [0.051, 0.5, 4.9, null]}}, "fermi_level_above_the_conduction_band_bottom_eV": {"300 K": [-0.06, 0.01, 0.13, null], "600 K": [-0.17, -0.05, 0.12, null], "900 K": [-0.31, -0.13, 0.09, null]}, "conductivity_mass_in_electron_masses": {"300 K": [0.56, 0.56, 0.58, null], "600 K": [0.57, 0.57, 0.59, null], "900 K": [0.59, 0.59, 0.6, null]}, "seebeck_mass_in_electron_masses": {"300 K": [0.55, 0.55, 0.56, null], "600 K": [0.56, 0.56, 0.56, null], "900 K": [0.56, 0.56, 0.56, null]}, "highest_power_factor_over_relaxation_time_1e10_W_per_m_K2_s": {"300 K": 3.1, "600 K": 8.6, "900 K": 15}, "doping_at_that_power_factor_per_cm3": {"300 K": 4e+19, "600 K": 1e+20, "900 K": 2e+20}, "seebeck_coefficient_at_that_power_factor_microvolt_per_K": {"300 K": -130, "600 K": -132, "900 K": -135}, "gap_of_these_bands_eV": 6.01}, "ground_state": {"method": "r²SCAN", "program": "dft", "energy_above_hull_meV_per_atom": 14, "magnetic_order": "none"}, "notes_on_the_results": {"notes": ["The bands have a gap of 6.01 eV, against a gap of 6.01 eV without spin–orbit coupling.", "Within 0.3 eV of their bottom, the conduction bands have minima at Γ (one valley).", "A null Seebeck coefficient at one doping is where the Fermi level would lie over 0.5 eV beyond the gap, which wasn't calculated."]}, "run_times": {"this_property": ["r²SCAN+SOC single point with band energies, 3 runs (14 atoms, 4×4×4 k-mesh): from 9 s (bands at 3 k-points) to 24 s (bands at 48 k-points) on 16 vCPUs (AMD EPYC), summing to 47 s.", "BoltzTraP2, band interpolation and Boltzmann transport (14 atoms, 14 bands, 46 irreducible k-points): 6 s on 4 vCPUs (AMD EPYC).", "BoltzTraP2, band interpolation and search for valleys (14 atoms, 14 bands, 46 irreducible k-points): 3 s on 4 vCPUs (AMD EPYC).", "Together these used 13 vCPU-minutes."]}}